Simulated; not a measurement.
{"formula": "ZnMn2O4", "space_group": "I4_1/amd", "property": "the optical frequencies, with the atoms that move in each", "method": {"name": "lattice dynamics at Γ, starting from the crystal as relaxed in vdW-DF2", "program": "VASP 6.6.1", "run_in": "vdW-DF2", "as_run": ["VASP calculated the vibrations at Γ from displacements in vdW-DF2, for the relaxed crystal, in its magnetic order and averaged over that order's domains."], "in_general": "The harmonic frequencies at the zone centre of the primitive cell are calculated in the ground state's own method and magnetic order, for a metal or an insulator. They leave out the longitudinal shift, anharmonicity and the rest of the zone, so they can't show that a crystal is stable. Against 15 or more crystals' measurements, r²SCAN's and HSE06's highest frequency was typically 2 or 3% off, more if soft. Our DFT code gives the force constants, or VASP the forces on displaced atoms, from which our own scripts take them. The scripts impose the crystal's symmetry and the acoustic sum rule, and find the modes."}, "notes": ["VASP calculated the vibrations at Γ from displacements in vdW-DF2, for the relaxed crystal, in its magnetic order and averaged over that order's domains."], "structure": {"origin_choice": 2, "cell": {"a": 5.835, "c": 9.615}, "sites": [["Zn", "4a", 0, 0.75, 0.125], ["Mn", "8d", 0, 0, 0.5], ["O", "16h", 0, 0.0266, 0.2536]], "relaxed_in": "vdW-DF2", "starting_structure": "a measured one from the Crystallography Open Database"}, "values": {"lowest_optical_vibration_at_Γ_in_cm⁻¹": 116, "highest_vibration_at_Γ_without_the_longitudinal_shift_in_cm⁻¹": 615}, "notes_on_the_results": {"notes": ["Optical vibrations at Γ in cm⁻¹, each with the element that has the largest share of its kinetic energy: 116 (×2, 81% Mn), 141 (×2, 59% Mn), 148 (52% Zn), 151 (82% Zn), 157 (×2, 90% Zn), 167 (94% Mn), 209 (87% Mn), 212 (×2, 51% O), 239 (73% O), 250 (93% Mn), 254 (×2, 93% O), 271 (100% O), 306 (83% O), 315 (×2, 65% O), 340 (70% Mn), 346 (55% Mn), 365 (100% O), 379 (100% O), 406 (62% O), 431 (87% O), 437 (×2, 97% O), 450 (×2, 67% O), 481 (93% O), 539 (×2, 100% O), 550 (×2, 70% O), 552 (80% O), 579 (99% O), 606 (87% O), 615 (100% O). In a polar crystal these are the transverse frequencies.", "Each element's frequency in cm⁻¹, if one of its atoms moved in every primitive cell, all in step, with the other atoms held, as a root mean square over sites and directions: Zn 178, Mn 278 and O 422. The root mean square of all the frequencies at Γ, with the three acoustic ones as zero, is 358 cm⁻¹."]}, "run_times": {"this_calculation": ["VASP, vdW-DF2 forces in one displaced cell for Γ phonons, 11 runs (14 atoms, 128 k-points, spin-polarised): 5.2 to 10 min each on 16 vCPUs, summing to 87 min."]}}